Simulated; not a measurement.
{"formula": "SrAu5In", "space_group": "I-4m2", "property": "orbital make-up of the electronic states", "method": {"name": "r²SCAN, with Löwdin's projections of the states", "program": "our DFT code", "known_error": "In our tests on 61 crystals, our DFT code and VASP agreed within 0.05 eV on a centre and 1 point on a share nine times in ten, but another choice of orbitals often changes a share by 10 to 60% of itself, and typically moves a centre by 0.1 eV, or by 0.3 for an early metal's d and 0.7 for a metal's p."}, "notes": ["Our DFT code projects the states on free atoms' orbitals, made orthogonal by Löwdin's method, and our own script averages over energy, so counts and shares are approximate.", "A shell's centre is the mean energy of the middle 80% of its filled states, over all its element's atoms, and its marks are the means around their 10% and 90% points. Its count includes its share of the bonds, so a formally empty shell has one too.", "Energies are from the Fermi level, and states are counted down to −12 eV, or −17 for In 5s and In 5p. A shell may have gaps between its marks, so its centre is a mean and needn't be a level. Weight in a distant band can pull a mark far out, and the centre too.", "Densities of states are of both spins, and are converged to about 5%, except beside narrow peaks and in dips. Those at the Fermi level are averaged over about 0.1 eV, so beside a steep edge they take in its tail.", "The empty d shell of Sr is projected on for the shares, and not for the counts.", "The d shell of Sr is wide enough to take in part of the neighbours' states, so its weight at the Fermi level can be too high.", "These states are calculated without spin–orbit coupling, which would split Au 5d and In 5p."], "caution": "Some of these results are doubtful; see the notes after them.", "values": {"filled_shells": {"Au 5d": {"electrons_per_atom": 9.8, "centre_eV": -4.51, "lower_mark_eV": -6.0, "upper_mark_eV": -2.9}, "In 5s": {"electrons_per_atom": 1.4, "centre_eV": -6.2, "lower_mark_eV": -8.8, "upper_mark_eV": -1.3}, "In 5p": {"electrons_per_atom": 2.5, "centre_eV": -3.88, "lower_mark_eV": -6.8, "upper_mark_eV": -0.6}}, "states_at_the_fermi_level_per_eV_per_atom": 0.26, "mean_states_per_eV_per_atom_in_ranges_from_the_fermi_level": {"−1.5 to 0 eV": 0.28, "−0.3 to 0 eV": 0.32, "0 to 0.3 eV": 0.26, "0 to 1.5 eV": 0.31}, "shares_at_the_fermi_level_percent": {"Sr 4d": 22, "In 5p": 18, "Au 5d": 16, "In 5s": 4, "the rest": 40}, "states_at_the_fermi_level_per_eV_per_atom_of_its_element": {"Sr 4d": 0.41, "Au 5d": 0.058, "In 5s": 0.075, "In 5p": 0.32}}, "structure": {"cell": {"a": 7.281, "c": 5.483}, "sites": [["Sr", "2a", 0, 0, 0], ["Au", "2c", 0, 0.5, 0.25], ["Au", "8g", 0.3068, 0.3068, 0], ["In", "2d", 0, 0.5, 0.75]], "relaxed_in": "r²SCAN", "starting_structure": "a calculated one from the Materials Project"}, "ground_state": {"method": "r²SCAN", "program": "our DFT code", "energy_above_hull_meV_per_atom": 0, "magnetic_order": "none"}, "notes_on_the_results": {"notes": ["Within 1.5 eV of the Fermi level the density of states, per eV and atom and averaged over about 0.1 eV, is highest (0.38) at +0.55 eV. Within 1.5 eV of the Fermi level it is lowest (0.17) at −1.00 eV.", "The rest of the states lies in shells that aren't named, such as most elements' outer s, or in no orbital, as between the atoms. At the Fermi level it is so large that the named shells are a poor description. Most metals' empty p shells aren't projected on, so their neighbours' counts and shares take in part of that weight."]}, "run_times": {"this_property": ["Our DFT code, r²SCAN single point with density of states, 2 runs (7 atoms, 8×8×8 k-mesh, 15×15×15 k-mesh for the density of states): 30 to 36 s each on 16 vCPUs (AMD EPYC).", "Of these, the runs added for the analysis of the shells (methods run: r²SCAN) used 9.6 vCPU-minutes.", "Of these, the runs added for the analysis of the Fermi level (methods run: r²SCAN) used 8.0 vCPU-minutes.", "A calculation may also rest on runs that weren't added for it."]}}